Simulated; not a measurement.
{"formula": "MnV2Te4", "space_group": "C2/m", "property": "electric field gradients and quadrupole couplings", "method": {"name": "r²SCAN", "program": "dft", "known_error": "In our tests on 74 crystals, none a known magnet or with a U, 83 quadrupole couplings lay typically 10% from the measured ones, but small ones can be far off, and in four salts with nearly degenerate d orbitals Fe's Mössbauer splittings were mostly 1.6 to 3 times too large."}, "notes": ["The gradients are for atoms at rest. Vzz is the tensor's principal value of largest size. A coupling is the size of eQVzz/h, for the isotope's tabulated quadrupole moment Q (Stone, IAEA, INDC(NDS)-0833, 2021). A site's number counts its element's sites in the structure's order.", "Spin–orbit coupling is left out, which can move the gradients at and beside Te. In our tests it moved some heavy elements' by next to nothing, and Bi's in Bi₂Se₃ by over half.", "The gradients are those of the magnetic state, whose order, uneven filling of the orbitals or slight distortion can give a site a gradient or an asymmetry that the structure's symmetry forbids. Where it makes a site's atoms differ, the largest is given. An NQR line leaves out the hyperfine field of that order, which would split it.", "The remaining notes are on the crystal's structure and ground state.", "r²SCAN can give a metal moments that are too large, or that the real one lacks, and can choose the wrong order."], "caution": "Some of these results are doubtful; see the notes after them.", "structure": {"cell": {"a": 14.534, "b": 4.002, "c": 6.786, "beta": 116.49}, "sites": [["Mn", "2a", 0, 0, 0], ["V", "4i", 0.2548, 0, 0.2969], ["Te", "4i", 0.1157, 0, 0.4587], ["Te", "4i", 0.3593, 0, 0.0189]], "relaxed_in": "r²SCAN", "starting_structure": "a calculated one from the Alexandria database"}, "values": {"sites": {"Mn": {"Vzz_1e21_V_per_m2": -1.4, "asymmetry": 0.44, "isotope": "55Mn", "quadrupole_coupling_size_MHz": 11.2, "highest_NQR_line_MHz": 3.24}, "V": {"Vzz_1e21_V_per_m2": 2.17, "asymmetry": 0.14, "Vzz_axis": "towards a neighbouring Te", "isotope": "51V", "quadrupole_coupling_size_MHz": 2.73, "highest_NQR_line_MHz": 0.585}, "Te1": {"Vzz_1e21_V_per_m2": 12.5, "asymmetry": 0.39}, "Te2": {"Vzz_1e21_V_per_m2": -10.6, "asymmetry": 0.06}}}, "ground_state": {"method": "r²SCAN", "program": "dft", "energy_above_hull_meV_per_atom": 11, "magnetic_order": "ferromagnetic"}, "notes_on_the_results": {"notes": ["By Löwdin's projections, V's d orbitals hold 3.83 electrons, and dxy + dx²−y² − (dxz + dyz)/2 − dz² is +0.15, with z along the axis of Vzz. These counts move charge from anions to cations, so they compare only between sites with like neighbours, and to about 0.03 electron. A positive imbalance makes Vzz more positive, but uneven p orbitals, which aren't counted, often outweigh it.", "At Mn, Te1 and Te2, a coarser mesh of k-points may change the gradient by up to a quarter, or by 0.04 × 10²¹ V/m² where it is small."]}, "run_times": {"this_property": ["r²SCAN single point with electric field gradients, 2 runs (7 atoms, spin-polarised): 2.0 min (1,080 k-points) and 2.1 min (2,304 k-points) on 16 vCPUs.", "r²SCAN single point (7 atoms, 480 k-points, spin-polarised): 35 s on 16 vCPUs (AMD EPYC).", "Together these used 76 vCPU-minutes."]}}